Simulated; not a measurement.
{"step": "chd* → cyclo[CH2CHCHCHCHCH]* + H*", "covered_by": "CH2CHCH2*, 3 in the cell, or 3.0 a nm²", "abbreviations": {"chd": "1,3-cyclohexadiene, C6H8"}, "face": "Rh(111)", "about": "Part of a network of reactions for the thermal atomic layer deposition of Rh on itself. The slab was cut from the crystal at rev-vdW-DF2's lattice (a = 3.811 Å), and is 6.6 Å thick, with its lowest 50% of atoms held. In rev-vdW-DF2's tests of this slab with Cl, CO and an adatom, a finer k-mesh than the energies' moved an energy of adsorption by up to 0.01 eV (0.6%), a wider cell (where the site was the same) by 0.04 eV (2.1%), and more held layers by 0.06 eV (3.0%), where the percentages are of those energies' mean size. The clean slab has no moment in rev-vdW-DF2, but r²SCAN+rVV10 has a magnetic state that is 3 meV an atom lower, which isn't used.", "method": "Plane-wave PAW DFT in our DFT code. rev-vdW-DF2 made the structures and vibrations, from starts that learned potentials proposed, and r²SCAN+rVV10, optB88-vdW and RPBE are single points on those structures. optB88-vdW is close kin to rev-vdW-DF2, so their agreement shows little. RPBE has no dispersion, so it binds large fragments too weakly, to the slab and to each other. A star marks what is adsorbed. Energies are electronic, with no zero-point energy unless they say so. PET-MAD ran with D3 dispersion. The slab is Rh64, with its lowest 32 atoms held, in a cell of 1.01 nm² by 25 Å, with a dipole correction. Its k-mesh is 2×2 shifted for structures and 3×3 shifted for energies, which are extrapolated from a Gaussian smearing of 0.2 eV. Each energy had a search for lower electronic states. rev-vdW-DF2's also tested for a magnet, and the other methods have spin only where it found one. In a bond or a structure the slab's atoms are marked (s) and the layer's (l), and z is from the slab's highest atom under the layer alone. Atoms count as bonded within 1.22 times the sum of their covalent radii plus 0.1 Å, and hollows of different stacking aren't told apart. Wavenumbers are with the slab held still, so by the reduced mass the stretch of a bond to one of its atoms is too low, by up to about half where that atom is much the lighter. The layer is held still too, so the stretch of a heavy atom's bond to one of its light atoms can be several times too low. The layer's copies are spectators, and whatever the equation names is added to them. Every structure has that same count, which stay whole on the slab but are arranged anew, and its energy is taken against the layer alone, as its own search arranged it, which needn't be the lowest way. What is added can squeeze the spectators into the rest of a small cell, which can cost more than on a wide face at this coverage. Only a metal atom that is added, bare or in a complex, may bond to spectators, and not if one of its ligands is their like. Any other bond to one counts as another species, and so as another step. Whether such a layer would form, or last at a process's temperature, isn't tested here. Each reactant and product is at its lowest found, in a cell of its own with the whole layer.", "the_layer_alone_in_rev-vdW-DF2": {"copies_by_their_bonds": {"C to 1 Rh (×3)": 3}}, "search": "The learned potential PET-MAD began 18 scans and 40 guesses with the bonds half made, tried tops in 64 further arrangements of the spectators, and refined the lowest. DFT tried 2 of its lowest paths, and a lower one may exist. Moves between sites, of the spectators too, are taken to be faster than the step.", "known_errors": ["Against 15 barriers of small molecules on Ru, Rh, Ir and NiAl, derived from measurements (three are those of functionals that match molecular beams, one of them RPBE), the mean absolute error was 0.41 eV (46% of the mean size) in rev-vdW-DF2, 0.50 (55%) in r²SCAN+rVV10, 0.35 (39%) in optB88-vdW and 0.16 (18%) in RPBE. On average rev-vdW-DF2 put the 7 from the gas 0.56 eV (77%) too low, the 5 splittings on the surface 0.29 eV (31%) too low and the 3 recombinations 0.28 eV (22%) too high. In rev-vdW-DF2, 29 differences between them of over 0.2 eV (0.87 on average) were 58% off, and 86% had the right sign. So rev-vdW-DF2 missed our pass mark (0.2 eV and 25%, with differences under 50% off and 85% right in sign). RPBE met it. Trends between faces are barely tested. No measured case had a halogen, a precursor or a large ligand, or was on Mo or a silicide.", "That check is of clean faces. Among spectators only two values were checked, water's binding among O on Ru and CO's barrier to burning among O on Rh (with 0.44 of a layer, against the measured 0.5), and the mean absolute error was 0.18 eV (20% of the mean size) in rev-vdW-DF2, 0.33 (37%) in r²SCAN+rVV10, 0.18 (21%) in optB88-vdW and 0.27 (30%) in RPBE. These are too few for a pass.", "A lower arrangement may exist. A fragment that is no step's reactant has seldom had such a start.", "Of 161 random states and tops on covered faces, a search twice as long from another seed found one lower by over 0.1 eV for 29 (18%), by 1.12 eV at most, and only a higher one for 25. It found one for 1 of the 2 that had none.", "In 14 random cases with no spin in the narrower cells, VASP's r²SCAN+rVV10 gave the saddles' heights over their two ends within 0.008 eV of this program's on average (1.0% of their mean size), and 0.04 eV at worst."], "outcome": "The top is a saddle that was converged on DFT's forces, with a negative curvature along its mode. DFT relaxations from its two sides gave the structures before and after it. Those could stop at 0.05 eV/Å, so either may be a shelf and no true minimum.", "top_above_the_reactants_eV": {"covered": {"rev-vdW-DF2": 0.33, "r²SCAN+rVV10": 0.37, "optB88-vdW": 0.42, "RPBE": 0.53, "range": "0.20 eV, 48% of their mean size (0.09 eV without RPBE)"}, "clean": {"rev-vdW-DF2": 0.29, "r²SCAN+rVV10": 0.28, "optB88-vdW": 0.32, "RPBE": 0.31}}, "top_above_the_free_molecule_eV": {"covered": {"rev-vdW-DF2": -0.96, "r²SCAN+rVV10": -1.32, "optB88-vdW": -0.69, "RPBE": 1.9, "range": "3.22 eV, 264% of their mean size (0.63 eV without RPBE)", "signs": "differ, but only by RPBE's"}, "clean": {"rev-vdW-DF2": -2.11, "r²SCAN+rVV10": -2.53, "optB88-vdW": -1.98, "RPBE": -0.39}}, "rise_of_the_top_from_the_clean_face_eV": {"rev-vdW-DF2": 1.15, "r²SCAN+rVV10": 1.21, "optB88-vdW": 1.29, "RPBE": 2.29, "range": "1.14 eV, 77% of their mean size (0.14 eV without RPBE)", "signs": "agree"}, "rates": {"about": "By transition-state theory, at kT/h over the highest in free energy of the top and the two sides, with no tunnelling, diffusion or count of equivalent paths. Where two fragments meet, a constant is per site, and is to be multiplied by both coverages. The adsorbate's atoms vibrate harmonically on a rigid slab, with imaginary modes and those under 50 cm⁻¹ raised to that, which understates the entropy of what is loosely bound. They leave out the layer's own vibrations and the entropy of its arrangements. The products apart have no energy here, so no rise to them is counted.", "°C": [200, 300, 400], "forward": {"rev-vdW-DF2_zero_point_change_to_the_top_eV": -0.12, "rev-vdW-DF2_prefactor_over_the_top_at_300_°C_per_s": "9.4e+12", "log10_rate_constant_per_s": {"rev-vdW-DF2": [10.8, 11.2, 11.5], "r²SCAN+rVV10": [10.3, 10.8, 11.2], "optB88-vdW": [9.8, 10.4, 10.8], "RPBE": [8.6, 9.5, 10.0], "range": [2.2, 1.7, 1.5], "range_without_RPBE": [1.0, 0.8, 0.7]}}, "from_the_gas": {"about": "Of an ideal gas that is trapped at every collision, and then either leaves or takes this step, on 15 sites a nm². It assumes a free way to where the path begins, which may be a ready hole in the layer, so the real chance may be orders of magnitude lower.", "collisions_per_site_and_s_at_10_Pa": [9000.0, 8200.0, 7600.0], "log10_chance_per_collision_if_the_way_in_is_free": {"rev-vdW-DF2": [0.0, 0.0, 0.0], "r²SCAN+rVV10": [0.0, 0.0, 0.0], "optB88-vdW": [0.0, 0.0, -0.2], "RPBE": [-25.2, -21.7, -19.3], "range": [25.2, 21.7, 19.3], "range_without_RPBE": [0.0, 0.0, 0.2]}}}, "in_rev-vdW-DF2": {"apart": {"chd*": "C to 1 Rh (×4)", "H*": "H to 3 Rh"}, "along_the_path": {"before": {"eV_against_the_top_on_the_structures_mesh": -0.01, "parting_C7–H8_Å": 1.23, "bonded": "C to 1 Rh (×5); H to 1 Rh"}, "top": {"eV_against_the_top_on_the_structures_mesh": 0.0, "parting_C7–H8_Å": 1.33, "bonded": "C to 1 Rh (×5); H to 1 Rh"}, "after": {"eV_against_the_top_on_the_structures_mesh": -0.49, "parting_C7–H8_Å": 2.21, "bonded": "C to 1 Rh (×5); H to 3 Rh"}}, "at_the_top": {"bonds_to_the_slab_Å": {"C1–Rh(s)": [2.37], "C3–Rh(s)": [2.1], "C5–Rh(s)": [2.21], "C7–Rh(s)": [2.27], "H8–Rh(s)": [1.72], "C13–Rh(s)": [2.13]}, "own_bonds_Å": {"C1–C3": 1.45, "C3–C5": 1.46, "C5–C7": 1.47, "C7–H8": 1.33, "C7–C10": 1.52, "C1–C13": 1.43, "C10–C13": 1.51}, "bader_charge_e": -0.16, "bader_charges_e": {"C1": -0.1, "C3": -0.07, "C5": -0.09, "C7": -0.06, "C10": 0.06, "C13": -0.06}, "work_function_eV": {"the_layer_alone": 4.13, "with_it": 3.89}, "wavenumbers_cm-1": "311i 123 149 158 225 287 331 413 505 529 545 631 635 748 776 814 842 876 914 928 947 984 1059 1113 1123 1149 1178 1255 1289 1329 1356 1371 1394 1414 1658 2855 2966 2981 3001 3022 3069 3081", "to_the_nearest_spectators_Å": ["H14–H(l) 1.76", "H4–H(l) 1.93", "H9–H(l) 1.96"], "structure_Å": "C1 0.00 0.00 1.88; H2 -1.00 0.42 2.06; C3 0.12 -1.44 1.88; H4 -0.68 -2.02 2.35; C5 1.45 -2.02 1.89; H6 1.51 -3.08 2.16; C7 2.63 -1.20 2.22; H8 3.49 -0.93 1.24; H9 3.37 -1.76 2.81; C10 2.33 0.18 2.78; H11 2.09 0.07 3.86; H12 3.22 0.83 2.71; C13 1.15 0.83 2.09; H14 0.94 1.83 2.45; Rh(s) 1.12 0.85 -0.04; Rh(s) -0.23 -1.56 -0.19; Rh(s) 2.49 -1.55 -0.01; H(l) -0.17 3.20 2.38; H(l) -1.56 -3.74 2.36; H(l) 5.28 -1.58 2.41"}}, "notes": ["On the clean face, the saddle's mode hardly changes the reacting C–H distance, so it's mainly another motion, such as a turn, a slide or an approach to the slab.", "In RPBE the reactant lies above the free molecule at this structure, so barriers and rates from that state mean little there."], "doubts": ["The barrier to getting through the layer from the gas has no estimate here, and may be what limits this step."], "run_times": ["a search for a fragment's layers with the learned potential PET-MAD (136 atoms): 3,012 s on 16 vCPUs (AMD EPYC).", "anneals by molecular dynamics, and relaxations with a learned potential, and not DFT (88 atoms): 107 s on one shared H100.", "relaxations with a learned potential, and not DFT (88 atoms): 1 s on one shared H100.", "rev-vdW-DF2 relaxation of a slab in our DFT code, 5 runs (88 atoms): 83 to 105 s each on 16 vCPUs (AMD EPYC).", "rev-vdW-DF2 single point on a slab in our DFT code, with a search for lower electronic states, 3 runs (88 to 102 atoms): 38 to 394 s each on 16 vCPUs (AMD EPYC).", "a search for a fragment's poses with the learned potential PET-MAD (78 atoms): 771 s on 16 vCPUs (AMD EPYC).", "a search for a step's saddles with the learned potential PET-MAD, 2 runs (78 to 102 atoms): 561 to 1,665 s each on 16 vCPUs (AMD EPYC, Intel Xeon).", "a search for a fragment's poses among spectators with the learned potential PET-MAD (102 atoms): 290 s on 16 vCPUs (AMD EPYC).", "rev-vdW-DF2 search for a saddle and its ends in our DFT code, with the learned potential PET-MAD choosing the steps (102 atoms): 931 s on 16 vCPUs (AMD EPYC).", "r²SCAN+rVV10 single point on a slab in our DFT code, with a search for lower electronic states, 2 runs (88 to 102 atoms): 129 to 272 s each on 16 vCPUs (AMD EPYC).", "optB88-vdW single point on a slab in our DFT code, with a search for lower electronic states, 2 runs (88 to 102 atoms): 55 to 88 s each on 16 vCPUs (AMD EPYC).", "RPBE single point on a slab in our DFT code, with a search for lower electronic states, 2 runs (88 to 102 atoms): 44 to 76 s each on 16 vCPUs (AMD EPYC).", "rev-vdW-DF2 force constants of an adsorbate by finite differences in our DFT code, 3 runs (102 atoms): 424 to 1,208 s each on 16 vCPUs (AMD EPYC, Intel Xeon)."]}